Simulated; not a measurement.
{"formula": "MnGa2S4", "space_group": "C2/c", "property": "band gap", "method": {"name": "HSE06, without phonons or spin–orbit coupling", "program": "dft", "known_error": "In our tests on eight chalcogenides of divalent manganese, HSE06 missed the measured gap by 0.3 eV on average, and was about 1 eV too narrow in the one oxide."}, "notes": ["Whether the gap is direct is judged in the zone of the magnetic cell, which is twice as large as the crystal's primitive cell and folds its bands.", "Excitations within a partly filled d shell can absorb light far below this gap.", "The remaining notes are on the crystal's structure and ground state.", "A real form can lie above another if it is made at high pressure or temperature. DFT can also misrank two forms, as r²SCAN puts rutile above anatase, and hcp Co above bcc.", "r²SCAN can choose the wrong magnetic order, or give one to a crystal that really has none."], "caution": "The crystal's structure or ground state is in some doubt; see the notes after the results.", "structure": {"cell": {"a": 12.857, "b": 22.582, "c": 6.398, "beta": 108.42}, "sites": [["Mn", "4e", 0, 0.0442, 0.25], ["Mn", "4e", 0, 0.2184, 0.25], ["Mn", "4e", 0, 0.8703, 0.25], ["Ga", "8f", 0.186, 0.2992, 0.8545], ["Ga", "8f", 0.2101, 0.3744, 0.3834], ["Ga", "8f", 0.2145, 0.4596, 0.8849], ["S", "8f", 0.106, 0.0441, 0.9803], ["S", "8f", 0.1077, 0.1325, 0.4813], ["S", "8f", 0.117, 0.3014, 0.4882], ["S", "8f", 0.1293, 0.3819, 1.0024], ["S", "8f", 0.1278, 0.2165, 0.9965], ["S", "8f", 0.138, 0.4592, 0.5021]], "relaxed_in": "r²SCAN", "starting_structure": "a measured one from the Crystallography Open Database"}, "values": {"band_gap_eV": 2.5, "gap_type": "indirect", "least_direct_gap_eV": 2.6}, "measured": ["Measured on MnGa2S4 (I-4): band gap 3.75 eV (single crystal, along c, spectroscopic ellipsometry).", "Measured on MnGa2S4 (I-4): band gap 3.47 eV (single crystal, in the basal plane, spectroscopic ellipsometry)."], "ground_state": {"method": "r²SCAN", "program": "dft", "energy_above_hull_meV_per_atom": 14, "band_gap_eV": 1.65, "magnetic_order": "antiferromagnetic"}, "notes_on_the_results": {"notes": ["The remaining notes are on the crystal's structure and ground state.", "The crystal lies 14 meV per atom above another structure of this formula, one from the Materials Project in space group I-4."]}, "run_times": {"this_property": ["HSE06 single point with band energies (84 atoms, 4 k-points, bands at 3 k-points, spin-polarised): 4.8 min on 32 vCPUs (AMD EPYC)."]}}